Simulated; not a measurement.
{"material": "amorphous Sc₀.₈Y₀.₂O₁.₅ on Si", "family": "amorphous insulators on silicon, germanium and other cubic channels", "design": {"channel": "Si", "host": "Sc", "guest": "Y", "share": 0.2, "nitrogen": 0}, "what": "one periodic stack of amorphous Sc₀.₈Y₀.₂O₁.₅ and Si(001), with two interfaces", "formula": "Sc37Y9O85Si88", "method": "A stack is periodic, with two abrupt interfaces on Si(001), and has no native oxide, interlayer, hydrogen or fixed charge. The insulator has just enough extra anions to take the electrons of the faces' cut bonds. The insulator was melted and quenched between the faces by the learned potential PET-MAD, with every mass set to 25 u, under restraints that keep the channel whole, its back bonds free of anions, the anions apart and the film unpolarised. Then r²SCAN relaxed it for up to about eight steps at one k-point, with the channel's inner planes held, and lined up the two sides by the potentials at their atoms. The insulator's edges are medians over 6 cells of the glass alone, which PET-MAD quenched and r²SCAN relaxed. They are from PBE0 with 1/ε∞ of exact exchange, in one snapshot of PET-MAD's zero-point and 300 K vibrations. The channel's edges are HSE06's at r²SCAN's lattice, with the valence edge raised as spin–orbit coupling raises r²SCAN's. The code is our DFT code, but for the channel's lattice and spin–orbit shift and the glass's ε∞, which are VASP's.", "check_against_measurements": {"summary": "This method failed its check, against internal photoemission from one group on 12 channels and photoemission from seven groups on silicon. Between channels, a change in the insulator's conduction edge over the channel's valence edge was 0.68 eV off (root mean square), where 0.5 was allowed and predicting no change gives 0.70. A change of insulator was 0.69 eV off for electrons, against 0.64, and 0.87 for holes, against 0.92. Without silica, both were about twice as far off as predicting no change. Against internal photoemission, the conduction edges of insulators other than silica lay 0.5 eV too low on silicon, on average, and 0.5 eV too high on germanium. Barriers for holes were 0.7 eV too high on average, and Al₂O₃'s and HfO₂'s on silicon 0.9 to 2.3 eV too high. Nine of the alloy channels weren't compared, SiGe among them. The channel's gap, which the barrier for electrons subtracts, is unchecked, as are the density, the permittivity and the bonds.", "properties": {}}, "caveats": ["The potential feels no long-range field, and it sets where the ions near the interface end up, and so the interface's dipole. Melting eight pairs again in r²SCAN moved their mean barriers by up to 0.7 eV, and the standard errors leave that out.", "A stack has a gap if r²SCAN gives it over 0.3 eV at its one k-point. The others are averaged in, and the mean is unsound if they are the majority.", "By our own rule, a cell is partly crystallised if its cations' strongest Bragg peak is over half a perfect crystal's. Glassy ones have 0.15 to 0.4 of it, and some lie between.", "The hybrid's gaps of these glasses can miss those of real films by about 2 eV either way. Silica's is 9.9 eV against a measured 8.9 (Afanas'ev and Stesmans, 2000)."], "against_photoemission": "This very pair wasn't compared. In the check's Sc₂O₃ on Si, the insulator's conduction edge over the channel's valence edge is 0.33 eV below one group's measured value, and the barrier for holes is 0.51 eV above what follows from that group's gap of the insulator. This design may miss by another amount.", "this_stack": {"electron_barrier_ev": 1.62, "hole_barrier_ev": 3.217, "r2scan_gap_at_one_k_point_ev": 1.106}, "mean_of_all_stacks": {"electron_barrier_ev": 1.715, "hole_barrier_ev": 3.122, "percent_with_a_gap": 100.0}, "partly_crystallised": false, "strongest_bragg_peak_of_the_cations": 0.296, "mean_atom_of_the_channel_faces": {"bonds_to_insulator_anions": 2.0, "bonds_to_insulator_cations": 0.0, "bonds_along_the_face": 0.0, "share_with_under_four_bonds": 0.0}, "largest_force_left_ev_angstrom": 0.043, "quench_ps": 13.8, "structure_from_learned_potential": {"lattice_angstrom": [[10.88, 0.0, 0.0], [0.0, 10.88, 0.0], [0.0, 0.0, 30.822]], "sites_fractional": [["Si", 0.0391, 0.0381, 0.4445], ["Si", 0.2528, 0.2487, 0.444], ["Si", 0.0093, 0.5252, 0.4391], ["Si", 0.2259, 0.727, 0.4428], ["Si", 0.5192, 0.0165, 0.4391], ["Si", 0.7261, 0.2236, 0.4556], ["Si", 0.529, 0.5218, 0.4498], ["Si", 0.7335, 0.7254, 0.4361], ["Si", 0.1297, 0.3811, 0.3999], ["Si", 0.3807, 0.1314, 0.3972], ["Si", 0.1291, 0.8808, 0.4001], ["Si", 0.3821, 0.625, 0.4022], ["Si", 0.6297, 0.3727, 0.4049], ["Si", 0.877, 0.1325, 0.4048], ["Si", 0.6248, 0.8738, 0.3961], ["Si", 0.8742, 0.6239, 0.3919], ["Si", 0.0005, 0.2532, 0.356], ["Si", 0.2536, 0.0026, 0.354], ["Si", 0.0028, 0.757, 0.3531], ["Si", 0.2554, 0.5029, 0.3549], ["Si", 0.5056, 0.2567, 0.3546], ["Si", 0.757, 0.0032, 0.3555], ["Si", 0.4974, 0.7495, 0.3536], ["Si", 0.7465, 0.4925, 0.3536], ["Si", 0.125, 0.125, 0.3089], ["Si", 0.375, 0.375, 0.3089], ["Si", 0.125, 0.625, 0.3089], ["Si", 0.375, 0.875, 0.3089], ["Si", 0.625, 0.125, 0.3089], ["Si", 0.875, 0.375, 0.3089], ["Si", 0.625, 0.625, 0.3089], ["Si", 0.875, 0.875, 0.3089], ["Si", 0.0, 0.0, 0.2647], ["Si", 0.25, 0.25, 0.2647], ["Si", 0.0, 0.5, 0.2647], ["Si", 0.25, 0.75, 0.2647], ["Si", 0.5, 0.0, 0.2647], ["Si", 0.75, 0.25, 0.2647], ["Si", 0.5, 0.5, 0.2647], ["Si", 0.75, 0.75, 0.2647], ["Si", 0.125, 0.375, 0.2206], ["Si", 0.375, 0.125, 0.2206], ["Si", 0.125, 0.875, 0.2206], ["Si", 0.375, 0.625, 0.2206], ["Si", 0.625, 0.375, 0.2206], ["Si", 0.875, 0.125, 0.2206], ["Si", 0.625, 0.875, 0.2206], ["Si", 0.875, 0.625, 0.2206], ["Si", 0.0, 0.25, 0.1765], ["Si", 0.25, 0.0, 0.1765], ["Si", 0.0, 0.75, 0.1765], ["Si", 0.25, 0.5, 0.1765], ["Si", 0.5, 0.25, 0.1765], ["Si", 0.75, 0.0, 0.1765], ["Si", 0.5, 0.75, 0.1765], ["Si", 0.75, 0.5, 0.1765], ["Si", 0.125, 0.125, 0.1324], ["Si", 0.375, 0.375, 0.1324], ["Si", 0.125, 0.625, 0.1324], ["Si", 0.375, 0.875, 0.1324], ["Si", 0.625, 0.125, 0.1324], ["Si", 0.875, 0.375, 0.1324], ["Si", 0.625, 0.625, 0.1324], ["Si", 0.875, 0.875, 0.1324], ["Si", 0.0018, 0.9986, 0.0886], ["Si", 0.2446, 0.2557, 0.0896], ["Si", 0.9994, 0.5001, 0.0861], ["Si", 0.2504, 0.7494, 0.0862], ["Si", 0.4988, 0.0024, 0.088], ["Si", 0.748, 0.2518, 0.0858], ["Si", 0.4996, 0.5006, 0.0874], ["Si", 0.7515, 0.7466, 0.0901], ["Si", 0.126, 0.3755, 0.0411], ["Si", 0.3689, 0.133, 0.0469], ["Si", 0.1228, 0.8738, 0.0425], ["Si", 0.3778, 0.6256, 0.0412], ["Si", 0.6202, 0.3777, 0.0407], ["Si", 0.8815, 0.1256, 0.044], ["Si", 0.6289, 0.8716, 0.0474], ["Si", 0.8678, 0.623, 0.0432], ["Si", 0.0241, 0.226, 0.9976], ["Si", 0.2342, 0.0221, 0.0022], ["Si", 0.9774, 0.7621, 0.9999], ["Si", 0.2692, 0.4838, 0.9966], ["Si", 0.4712, 0.2685, 0.9994], ["Si", 0.7752, 0.9753, 0.0049], ["Si", 0.5273, 0.735, 0.9999], ["Si", 0.7268, 0.5199, 0.9955], ["O", 0.2758, 0.2786, 0.5795], ["O", 0.774, 0.7358, 0.5647], ["O", 0.873, 0.603, 0.7767], ["O", 0.2266, 0.5349, 0.9486], ["Sc", 0.3444, 0.148, 0.8409], ["O", 0.5771, 0.8136, 0.6494], ["O", 0.7532, 0.3798, 0.6618], ["O", 0.1015, 0.0971, 0.6102], ["O", 0.4319, 0.9736, 0.7185], ["O", 0.1645, 0.2135, 0.7061], ["O", 0.7886, 0.7388, 0.8839], ["Y", 0.7805, 0.2001, 0.6978], ["Sc", 0.5244, 0.9205, 0.8427], ["O", 0.4865, 0.5726, 0.8902], ["Sc", 0.0673, 0.3672, 0.7199], ["O", 0.8077, 0.1833, 0.6173], ["Sc", 0.0282, 0.4644, 0.5417], ["Sc", 0.1873, 0.2496, 0.6405], ["O", 0.8405, 0.2948, 0.8519], ["Sc", 0.0977, 0.6347, 0.903], ["O", 0.6712, 0.2118, 0.775], ["Sc", 0.3535, 0.4598, 0.9061], ["O", 0.5655, 0.0386, 0.5959], ["O", 0.8639, 0.503, 0.5755], ["Sc", 0.4067, 0.6511, 0.8341], ["O", 0.71, 0.0169, 0.9603], ["O", 0.4267, 0.0416, 0.8866], ["O", 0.4612, 0.957, 0.4816], ["O", 0.518, 0.7915, 0.563], ["O", 0.515, 0.182, 0.9608], ["O", 0.506, 0.2149, 0.7132], ["O", 0.3246, 0.3173, 0.867], ["O", 0.019, 0.0098, 0.4961], ["O", 0.8703, 0.8509, 0.7425], ["O", 0.1142, 0.6284, 0.453], ["O", 0.8667, 0.6637, 0.6821], ["O", 0.6754, 0.9681, 0.8041], ["Sc", 0.8846, 0.3768, 0.91], ["Sc", 0.3229, 0.143, 0.7232], ["Y", 0.9355, 0.4353, 0.8099], ["O", 0.3357, 0.9032, 0.6452], ["Sc", 0.7432, 0.8331, 0.6927], ["O", 0.3429, 0.6721, 0.6778], ["O", 0.2819, 0.7782, 0.5785], ["Sc", 0.0278, 0.9545, 0.8385], ["O", 0.6303, 0.6333, 0.9805], ["O", 0.0788, 0.8414, 0.7916], ["O", 0.7725, 0.4643, 0.9503], ["O", 0.4761, 0.479, 0.4957], ["Sc", 0.8041, 0.9034, 0.9121], ["Y", 0.4856, 0.3724, 0.6472], ["O", 0.8181, 0.8746, 0.6362], ["O", 0.0976, 0.8292, 0.6956], ["O", 0.1042, 0.8244, 0.8881], ["O", 0.3584, 0.257, 0.7824], ["Y", 0.9263, 0.6961, 0.613], ["Sc", 0.2594, 0.9193, 0.8979], ["Sc", 0.6142, 0.7067, 0.9011], ["Sc", 0.524, 0.3326, 0.7601], ["Sc", 0.204, 0.5507, 0.6584], ["Sc", 0.019, 0.9822, 0.7348], ["Sc", 0.8885, 0.354, 0.6149], ["O", 0.2627, 0.7683, 0.4923], ["O", 0.4953, 0.8041, 0.9549], ["O", 0.0245, 0.8722, 0.5889], ["Sc", 0.5025, 0.992, 0.66], ["O", 0.9712, 0.2783, 0.9531], ["O", 0.5768, 0.7356, 0.8336], ["O", 0.5646, 0.4609, 0.7137], ["O", 0.8112, 0.7703, 0.478], ["Sc", 0.169, 0.6763, 0.5449], ["O", 0.1005, 0.5545, 0.7127], ["O", 0.3706, 0.1521, 0.6479], ["O", 0.6558, 0.7072, 0.7378], ["O", 0.8864, 0.3559, 0.74], ["O", 0.3771, 0.3806, 0.9784], ["Sc", 0.6952, 0.1631, 0.5646], ["Sc", 0.2815, 0.8471, 0.7034], ["Sc", 0.9993, 0.7064, 0.7308], ["O", 0.9853, 0.5037, 0.8789], ["O", 0.4255, 0.5287, 0.6026], ["Sc", 0.2745, 0.4109, 0.8114], ["O", 0.9355, 0.4828, 0.4833], ["Y", 0.4705, 0.6332, 0.7317], ["O", 0.2905, 0.0208, 0.5548], ["O", 0.5353, 0.2822, 0.5808], ["O", 0.9304, 0.074, 0.6869], ["O", 0.0269, 0.6869, 0.9593], ["Sc", 0.1956, 0.9339, 0.6041], ["O", 0.6241, 0.1131, 0.4552], ["O", 0.198, 0.0314, 0.8481], ["O", 0.1054, 0.5997, 0.6063], ["O", 0.2097, 0.5044, 0.5328], ["O", 0.67, 0.0157, 0.7], ["O", 0.0095, 0.2975, 0.5608], ["Y", 0.9106, 0.8724, 0.527], ["O", 0.3451, 0.7556, 0.7674], ["Sc", 0.2638, 0.8955, 0.7963], ["O", 0.2548, 0.5569, 0.8595], ["Sc", 0.3856, 0.8688, 0.5288], ["O", 0.9869, 0.6751, 0.5337], ["Sc", 0.5739, 0.0512, 0.7549], ["O", 0.2957, 0.3961, 0.6685], ["O", 0.3541, 0.8218, 0.8547], ["Sc", 0.8068, 0.6076, 0.5211], ["Y", 0.7586, 0.765, 0.7982], ["O", 0.8755, 0.8711, 0.9822], ["O", 0.9533, 0.0731, 0.7902], ["O", 0.7913, 1.0, 0.5608], ["O", 0.4259, 0.0241, 0.8006], ["Sc", 0.3699, 0.4202, 0.5444], ["Sc", 0.9203, 0.0267, 0.6216], ["O", 0.2914, 0.2799, 0.4938], ["Sc", 0.6679, 0.871, 0.5903], ["O", 0.3083, 0.9722, 0.96], ["Sc", 0.4296, 0.7177, 0.6151], ["O", 0.0375, 0.3642, 0.6528], ["O", 0.748, 0.2461, 0.5067], ["Y", 0.1455, 0.1696, 0.5352], ["O", 0.4262, 0.5063, 0.7889], ["O", 0.6224, 0.9032, 0.8974], ["O", 0.8722, 0.0111, 0.8687], ["O", 0.1428, 0.146, 0.4553], ["O", 0.6491, 0.6164, 0.4625], ["O", 0.1279, 0.1203, 0.9865], ["Sc", 0.8042, 0.1286, 0.8195], ["O", 0.2125, 0.9964, 0.744], ["Sc", 0.5173, 0.004, 0.9419], ["Sc", 0.4107, 0.1466, 0.5848], ["Y", 0.7687, 0.5176, 0.7138], ["O", 0.1125, 0.3893, 0.7861]]}, "structure_after_r2scan": {"lattice_angstrom": [[10.88, 0.0, 0.0], [0.0, 10.88, 0.0], [0.0, 0.0, 30.822]], "sites_fractional": [["Si", 0.038, 0.0361, 0.4426], ["Si", 0.2499, 0.2475, 0.4417], ["Si", 0.0088, 0.5249, 0.4386], ["Si", 0.2252, 0.7272, 0.4407], ["Si", 0.5178, 0.0156, 0.437], ["Si", 0.7259, 0.2216, 0.4529], ["Si", 0.527, 0.5209, 0.4468], ["Si", 0.7329, 0.7246, 0.4347], ["Si", 0.1283, 0.3813, 0.3992], ["Si", 0.3793, 0.1312, 0.3961], ["Si", 0.1287, 0.8804, 0.3988], ["Si", 0.3811, 0.6253, 0.4009], ["Si", 0.6294, 0.3716, 0.4041], ["Si", 0.8763, 0.1306, 0.4037], ["Si", 0.6246, 0.8731, 0.3953], ["Si", 0.8737, 0.6231, 0.3913], ["Si", 0.0005, 0.2524, 0.3553], ["Si", 0.2532, 0.0027, 0.3531], ["Si", 0.0025, 0.756, 0.3525], ["Si", 0.2544, 0.5028, 0.3541], ["Si", 0.5055, 0.256, 0.3538], ["Si", 0.7562, 0.0025, 0.3547], ["Si", 0.4975, 0.7491, 0.3528], ["Si", 0.7459, 0.492, 0.353], ["Si", 0.125, 0.125, 0.3089], ["Si", 0.375, 0.375, 0.3089], ["Si", 0.125, 0.625, 0.3089], ["Si", 0.375, 0.875, 0.3089], ["Si", 0.625, 0.125, 0.3089], ["Si", 0.875, 0.375, 0.3089], ["Si", 0.625, 0.625, 0.3089], ["Si", 0.875, 0.875, 0.3089], ["Si", 0.0, 0.0, 0.2647], ["Si", 0.25, 0.25, 0.2647], ["Si", 0.0, 0.5, 0.2647], ["Si", 0.25, 0.75, 0.2647], ["Si", 0.5, 0.0, 0.2647], ["Si", 0.75, 0.25, 0.2647], ["Si", 0.5, 0.5, 0.2647], ["Si", 0.75, 0.75, 0.2647], ["Si", 0.125, 0.375, 0.2206], ["Si", 0.375, 0.125, 0.2206], ["Si", 0.125, 0.875, 0.2206], ["Si", 0.375, 0.625, 0.2206], ["Si", 0.625, 0.375, 0.2206], ["Si", 0.875, 0.125, 0.2206], ["Si", 0.625, 0.875, 0.2206], ["Si", 0.875, 0.625, 0.2206], ["Si", 0.0, 0.25, 0.1765], ["Si", 0.25, 0.0, 0.1765], ["Si", 0.0, 0.75, 0.1765], ["Si", 0.25, 0.5, 0.1765], ["Si", 0.5, 0.25, 0.1765], ["Si", 0.75, 0.0, 0.1765], ["Si", 0.5, 0.75, 0.1765], ["Si", 0.75, 0.5, 0.1765], ["Si", 0.125, 0.125, 0.1324], ["Si", 0.375, 0.375, 0.1324], ["Si", 0.125, 0.625, 0.1324], ["Si", 0.375, 0.875, 0.1324], ["Si", 0.625, 0.125, 0.1324], ["Si", 0.875, 0.375, 0.1324], ["Si", 0.625, 0.625, 0.1324], ["Si", 0.875, 0.875, 0.1324], ["Si", 0.0011, 0.9985, 0.088], ["Si", 0.2457, 0.2541, 0.0892], ["Si", 0.9989, 0.4995, 0.086], ["Si", 0.2497, 0.7495, 0.0862], ["Si", 0.4986, 0.0019, 0.0879], ["Si", 0.7483, 0.2511, 0.0855], ["Si", 0.4997, 0.4993, 0.087], ["Si", 0.7515, 0.7456, 0.0899], ["Si", 0.1234, 0.3722, 0.0408], ["Si", 0.3684, 0.1298, 0.0459], ["Si", 0.1206, 0.8718, 0.0417], ["Si", 0.3758, 0.6241, 0.0409], ["Si", 0.6183, 0.3743, 0.0397], ["Si", 0.8794, 0.1242, 0.0426], ["Si", 0.626, 0.8693, 0.0469], ["Si", 0.8662, 0.6207, 0.0425], ["Si", 0.0248, 0.2222, 0.9964], ["Si", 0.2321, 0.0195, 0.0017], ["Si", 0.9729, 0.7609, 0.9993], ["Si", 0.2661, 0.4811, 0.9973], ["Si", 0.4685, 0.2655, 0.9978], ["Si", 0.7707, 0.9729, 0.0045], ["Si", 0.5257, 0.7316, 0.9993], ["Si", 0.7246, 0.5176, 0.9951], ["O", 0.2749, 0.2787, 0.5768], ["O", 0.7726, 0.7363, 0.564], ["O", 0.8611, 0.5975, 0.7758], ["O", 0.2204, 0.532, 0.9492], ["Sc", 0.3321, 0.1449, 0.8426], ["O", 0.5717, 0.8149, 0.6476], ["O", 0.7444, 0.3762, 0.6605], ["O", 0.1009, 0.0978, 0.6089], ["O", 0.4229, 0.9682, 0.7173], ["O", 0.1717, 0.2176, 0.7057], ["O", 0.777, 0.7359, 0.8826], ["Y", 0.7786, 0.1974, 0.6972], ["Sc", 0.5133, 0.9176, 0.8416], ["O", 0.4794, 0.5679, 0.8895], ["Sc", 0.0613, 0.3624, 0.7198], ["O", 0.809, 0.182, 0.6166], ["Sc", 0.0295, 0.4663, 0.5434], ["Sc", 0.193, 0.2483, 0.6397], ["O", 0.8339, 0.2892, 0.8511], ["Sc", 0.0916, 0.628, 0.903], ["O", 0.6624, 0.209, 0.7745], ["Sc", 0.3467, 0.4549, 0.9076], ["O", 0.5642, 0.0389, 0.5933], ["O", 0.8633, 0.5039, 0.5757], ["Sc", 0.3984, 0.6455, 0.8349], ["O", 0.7025, 0.0126, 0.9597], ["O", 0.4171, 0.0361, 0.8855], ["O", 0.4603, 0.9572, 0.48], ["O", 0.516, 0.7928, 0.5617], ["O", 0.5092, 0.1827, 0.9573], ["O", 0.4872, 0.2054, 0.7168], ["O", 0.3136, 0.3143, 0.8683], ["O", 0.0183, 0.0069, 0.4943], ["O", 0.8584, 0.8452, 0.7414], ["O", 0.1131, 0.6296, 0.451], ["O", 0.8569, 0.6584, 0.6809], ["O", 0.6641, 0.9639, 0.8027], ["Sc", 0.8796, 0.3709, 0.9099], ["Sc", 0.3126, 0.1346, 0.7316], ["Y", 0.9253, 0.43, 0.8099], ["O", 0.3278, 0.9046, 0.6442], ["Sc", 0.7318, 0.8305, 0.6913], ["O", 0.3363, 0.6707, 0.6755], ["O", 0.2804, 0.7778, 0.5766], ["Sc", 0.018, 0.9483, 0.8395], ["O", 0.6284, 0.6308, 0.9789], ["O", 0.065, 0.8364, 0.7911], ["O", 0.7699, 0.4608, 0.9497], ["O", 0.4734, 0.4789, 0.4928], ["Sc", 0.7932, 0.8989, 0.9123], ["Y", 0.4862, 0.373, 0.6435], ["O", 0.8145, 0.8741, 0.6362], ["O", 0.0869, 0.8201, 0.695], ["O", 0.098, 0.8192, 0.886], ["O", 0.3458, 0.2559, 0.785], ["Y", 0.9232, 0.6971, 0.6127], ["Sc", 0.2514, 0.9148, 0.8978], ["Sc", 0.6045, 0.7042, 0.9015], ["Sc", 0.513, 0.3282, 0.7607], ["Sc", 0.196, 0.5488, 0.6573], ["Sc", 0.0064, 0.9723, 0.7358], ["Sc", 0.8875, 0.3531, 0.6147], ["O", 0.2618, 0.7691, 0.4902], ["O", 0.4913, 0.7992, 0.9538], ["O", 0.0218, 0.8723, 0.5883], ["Sc", 0.4911, 0.9968, 0.6585], ["O", 0.9735, 0.2745, 0.9512], ["O", 0.5659, 0.7326, 0.8323], ["O", 0.5549, 0.4546, 0.7134], ["O", 0.8095, 0.7678, 0.4772], ["Sc", 0.1676, 0.6781, 0.5424], ["O", 0.0924, 0.5488, 0.7119], ["O", 0.3779, 0.1555, 0.6427], ["O", 0.6447, 0.702, 0.7364], ["O", 0.8793, 0.3516, 0.7386], ["O", 0.3736, 0.379, 0.9775], ["Sc", 0.6964, 0.1623, 0.5633], ["Sc", 0.2723, 0.8432, 0.7021], ["Sc", 0.9886, 0.6985, 0.7302], ["O", 0.9793, 0.4975, 0.8778], ["O", 0.4316, 0.5294, 0.5992], ["Sc", 0.2627, 0.4087, 0.8133], ["O", 0.9378, 0.4841, 0.4836], ["Y", 0.4589, 0.628, 0.7312], ["O", 0.2883, 0.0211, 0.5523], ["O", 0.5375, 0.2839, 0.5772], ["O", 0.9286, 0.072, 0.687], ["O", 0.0188, 0.6874, 0.9574], ["Sc", 0.1942, 0.9352, 0.6017], ["O", 0.6228, 0.1124, 0.4526], ["O", 0.1872, 0.0265, 0.8479], ["O", 0.1013, 0.5958, 0.6038], ["O", 0.2095, 0.5069, 0.5306], ["O", 0.6615, 0.0169, 0.6983], ["O", 0.007, 0.298, 0.5602], ["Y", 0.9076, 0.8728, 0.5261], ["O", 0.3307, 0.7522, 0.7647], ["Sc", 0.2507, 0.8878, 0.7962], ["O", 0.2464, 0.5537, 0.8605], ["Sc", 0.3842, 0.8691, 0.5269], ["O", 0.985, 0.6766, 0.5327], ["Sc", 0.5653, 0.0485, 0.7535], ["O", 0.2955, 0.3997, 0.6624], ["O", 0.3442, 0.8181, 0.853], ["Sc", 0.8081, 0.6076, 0.5205], ["Y", 0.7471, 0.7615, 0.7975], ["O", 0.8708, 0.8695, 0.9811], ["O", 0.942, 0.0675, 0.7898], ["O", 0.7903, 0.9999, 0.5605], ["O", 0.4109, 0.0235, 0.7987], ["Sc", 0.3691, 0.421, 0.5419], ["Sc", 0.92, 0.0256, 0.6214], ["O", 0.2893, 0.279, 0.4915], ["Sc", 0.6649, 0.8718, 0.5898], ["O", 0.3057, 0.9672, 0.9592], ["Sc", 0.4275, 0.7164, 0.6131], ["O", 0.0365, 0.36, 0.6523], ["O", 0.7485, 0.2416, 0.5045], ["Y", 0.1427, 0.1696, 0.5337], ["O", 0.4143, 0.503, 0.7888], ["O", 0.6125, 0.902, 0.8958], ["O", 0.8612, 0.0041, 0.868], ["O", 0.1392, 0.1463, 0.4531], ["O", 0.6461, 0.6159, 0.4593], ["O", 0.1285, 0.1175, 0.9835], ["Sc", 0.7938, 0.1233, 0.8197], ["O", 0.1985, 0.988, 0.7437], ["Sc", 0.51, 0.0013, 0.9419], ["Sc", 0.4126, 0.1488, 0.5801], ["Y", 0.7586, 0.5133, 0.7135], ["O", 0.1026, 0.3868, 0.786]]}, "definitions": "The barrier for holes is the channel's valence edge less the insulator's, and that for electrons is the insulator's conduction edge less the channel's. By our own rule, the glass's valence edge passes over one filled level for every 20 anions, which in oxides usually puts it 0.2 to 0.7 eV under the highest, and with nitrogen can put it further. Its conduction edge passes over up to as many empty levels that are spread over fewer than ten atoms.", "run_times": ["r²SCAN and HSE06 on the channel's crystal in our DFT code (8 atoms): 26 s on 16 vCPUs (Intel Xeon).", "melt, quench and vibrations of the glass with PET-MAD, 6 runs (100 atoms): 1,062 to 2,041 s each on 4 vCPUs (AMD EPYC, Intel Xeon).", "r²SCAN relaxation of the glass in our DFT code, 6 runs (100 atoms): 71 to 405 s each on 16 vCPUs (AMD EPYC, Intel Xeon).", "levels of the glass in our DFT code, once with HSE06 and twice with dielectric-dependent PBE0, 6 runs (100 atoms): 217 to 459 s each on 16 vCPUs (AMD EPYC, Intel Xeon).", "melt and quench of the insulator on the channel with PET-MAD, 10 runs (219 atoms): 789 to 1,139 s each on 16 vCPUs (AMD EPYC).", "r²SCAN relaxation of the stack in our DFT code, 10 runs (219 atoms): 99 to 180 s each on 16 vCPUs (AMD EPYC, Intel Xeon)."]}